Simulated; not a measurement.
{"material": "amorphous La₀.₈Mg₀.₂O₁.₄ on GaN", "family": "amorphous insulators on GaN and silicon carbide", "design": {"channel": "GaN", "host": "La", "guest": "Mg", "share": 0.2, "nitrogen": 0}, "what": "one periodic stack of amorphous La₀.₈Mg₀.₂O₁.₄ and GaN(0001), with two interfaces", "formula": "Ga120La32Mg8H18N120O65", "method": "Quenched from the melt with the learned potential PET-MAD, and partly relaxed in r²SCAN with the channel's inner planes held. The barriers use this stack's line-up, HSE06 edges for the channel, and dielectric-dependent PBE0 edges for the vibrating glass. The channel is two mirrored halves, whose backs are capped with hydrogen and face each other across a gap.", "check_against_measurements": {"summary": "Barriers for holes were compared with 18 photoemission values from three groups, mostly of simple oxides on GaN. A change of insulator within one group's values was 0.63 eV off, against 1.03 eV for predicting no change, but among the metal oxides alone it was hardly better than predicting no change. Barriers for electrons failed the same check (1.6 eV off, no better than no change), and oxynitrides, the interface's own dipole and the other properties are unchecked.", "properties": {"barrier for holes": {"bar": "missed, with an error in a change of 0.63 eV, where 0.5 was allowed and predicting no change gives 1.03", "least_change_taken_as_resolved": "0.65 eV"}}, "failed": {"barrier for electrons": "an error in a change of 1.63 eV, against a bar of 0.50 and 1.60 for predicting no change"}}, "known_limit": "Against 12 measured cases on GaN and SiC, ten of this method's conduction edges were within about 0.8 eV, as often high as low. MgO's was about 3 eV too low, and that of an oxide of Al and Ti 1.5 eV too high. So a change in the barrier for electrons between insulators was no better than predicting none.", "caveats": ["By our own rule, a cell is partly crystallised if its cations' strongest Bragg peak is over half a perfect crystal's. Glassy ones have 0.15 to 0.4 of it, and some lie between.", "The hybrid's gaps of these glasses can miss those of real films by about 2 eV either way. Silica's is 9.9 eV against a measured 8.9 (Afanas'ev and Stesmans, 2000), and MgO's barriers on GaN are 2.3 eV for holes and 0.1 for electrons, against a measured 1.2 and 2.8 (Supardan and colleagues, 2019)."], "against_photoemission": "This very pair wasn't compared. In the check's La₂O₃ on GaN, the barrier for holes is 0.97 eV below one group's measured value. This design may miss by another amount.", "quench_ps": 13.8, "partly_crystallised": false, "strongest_bragg_peak_of_the_cations": 0.395, "barriers_ev": {"electrons": 1.51, "holes": 0.528}, "r2scan_gap_at_one_k_point_ev": 1.998, "largest_force_left_ev_angstrom": 0.067, "structure_from_learned_potential": {"lattice_angstrom": [[9.567, 5.524, 0.0], [-9.567, 5.524, 0.0], [0.0, 0.0, 46.93]], "sites_fractional": [["Ga", 0.9987, 0.5, 0.5879], ["Ga", 0.1629, 0.8327, 0.6003], ["Ga", 0.9989, 0.0031, 0.6002], ["Ga", 0.1652, 0.3485, 0.5983], ["Ga", 0.3429, 0.6724, 0.5978], ["Ga", 0.3305, 0.1709, 0.6001], ["Ga", 0.498, 0.4982, 0.5993], ["Ga", 0.6733, 0.8344, 0.5997], ["Ga", 0.5003, 0.9986, 0.5888], ["Ga", 0.6618, 0.329, 0.5973], ["Ga", 0.825, 0.6566, 0.5979], ["Ga", 0.835, 0.1653, 0.5955], ["N", 0.1693, 0.6685, 0.5848], ["N", 0.3308, 0.9995, 0.5855], ["N", 0.1644, 0.1739, 0.5861], ["N", 0.3361, 0.5048, 0.5839], ["N", 0.5078, 0.8358, 0.583], ["N", 0.4968, 0.3316, 0.5842], ["N", 0.6636, 0.665, 0.5844], ["N", 0.8343, 0.9983, 0.5836], ["N", 0.6673, 0.1661, 0.5827], ["N", 0.829, 0.4941, 0.5825], ["N", 0.9965, 0.8314, 0.5859], ["N", 0.998, 0.3337, 0.5816], ["Ga", 0.1699, 0.6698, 0.5418], ["Ga", 0.3306, 0.0006, 0.5422], ["Ga", 0.1658, 0.1674, 0.5437], ["Ga", 0.3341, 0.4999, 0.5427], ["Ga", 0.5019, 0.8316, 0.5413], ["Ga", 0.4987, 0.3333, 0.5429], ["Ga", 0.6656, 0.6663, 0.543], ["Ga", 0.8334, 0.9983, 0.5425], ["Ga", 0.6688, 0.1687, 0.541], ["Ga", 0.8306, 0.4997, 0.5409], ["Ga", 0.9989, 0.8334, 0.5436], ["Ga", 0.0006, 0.3314, 0.5405], ["N", 0.0, 0.5, 0.5289], ["N", 0.1667, 0.8333, 0.5289], ["N", 0.0, 0.0, 0.5289], ["N", 0.1667, 0.3333, 0.5289], ["N", 0.3333, 0.6667, 0.5289], ["N", 0.3333, 0.1667, 0.5289], ["N", 0.5, 0.5, 0.5289], ["N", 0.6667, 0.8333, 0.5289], ["N", 0.5, 0.0, 0.5289], ["N", 0.6667, 0.3333, 0.5289], ["N", 0.8333, 0.6667, 0.5289], ["N", 0.8333, 0.1667, 0.5289], ["Ga", 0.0, 0.5, 0.4872], ["Ga", 0.1667, 0.8333, 0.4872], ["Ga", 0.0, 0.0, 0.4872], ["Ga", 0.1667, 0.3333, 0.4872], ["Ga", 0.3333, 0.6667, 0.4872], ["Ga", 0.3333, 0.1667, 0.4872], ["Ga", 0.5, 0.5, 0.4872], ["Ga", 0.6667, 0.8333, 0.4872], ["Ga", 0.5, 0.0, 0.4872], ["Ga", 0.6667, 0.3333, 0.4872], ["Ga", 0.8333, 0.6667, 0.4872], ["Ga", 0.8333, 0.1667, 0.4872], ["N", 0.1667, 0.6667, 0.4735], ["N", 0.3333, 1.0, 0.4735], ["N", 0.1667, 0.1667, 0.4735], ["N", 0.3333, 0.5, 0.4735], ["N", 0.5, 0.8333, 0.4735], ["N", 0.5, 0.3333, 0.4735], ["N", 0.6667, 0.6667, 0.4735], ["N", 0.8333, 1.0, 0.4735], ["N", 0.6667, 0.1667, 0.4735], ["N", 0.8333, 0.5, 0.4735], ["N", 0.0, 0.8333, 0.4735], ["N", 1.0, 0.3333, 0.4735], ["Ga", 0.1667, 0.6667, 0.4318], ["Ga", 0.3333, 1.0, 0.4318], ["Ga", 0.1667, 0.1667, 0.4318], ["Ga", 0.3333, 0.5, 0.4318], ["Ga", 0.5, 0.8333, 0.4318], ["Ga", 0.5, 0.3333, 0.4318], ["Ga", 0.6667, 0.6667, 0.4318], ["Ga", 0.8333, 1.0, 0.4318], ["Ga", 0.6667, 0.1667, 0.4318], ["Ga", 0.8333, 0.5, 0.4318], ["Ga", 0.0, 0.8333, 0.4318], ["Ga", 1.0, 0.3333, 0.4318], ["N", 0.0, 0.5, 0.4182], ["N", 0.1667, 0.8333, 0.4182], ["N", 0.0, 0.0, 0.4182], ["N", 0.1667, 0.3333, 0.4182], ["N", 0.3333, 0.6667, 0.4182], ["N", 0.3333, 0.1667, 0.4182], ["N", 0.5, 0.5, 0.4182], ["N", 0.6667, 0.8333, 0.4182], ["N", 0.5, 0.0, 0.4182], ["N", 0.6667, 0.3333, 0.4182], ["N", 0.8333, 0.6667, 0.4182], ["N", 0.8333, 0.1667, 0.4182], ["Ga", 0.0, 0.5, 0.3765], ["Ga", 0.1667, 0.8333, 0.3765], ["Ga", 0.0, 0.0, 0.3765], ["Ga", 0.1667, 0.3333, 0.3765], ["Ga", 0.3333, 0.6667, 0.3765], ["Ga", 0.3333, 0.1667, 0.3765], ["Ga", 0.5, 0.5, 0.3765], ["Ga", 0.6667, 0.8333, 0.3765], ["Ga", 0.5, 0.0, 0.3765], ["Ga", 0.6667, 0.3333, 0.3765], ["Ga", 0.8333, 0.6667, 0.3765], ["Ga", 0.8333, 0.1667, 0.3765], ["N", 0.1667, 0.6667, 0.3629], ["N", 0.3333, 1.0, 0.3629], ["N", 0.1667, 0.1667, 0.3629], ["N", 0.3333, 0.5, 0.3629], ["N", 0.5, 0.8333, 0.3629], ["N", 0.5, 0.3333, 0.3629], ["N", 0.6667, 0.6667, 0.3629], ["N", 0.8333, 1.0, 0.3629], ["N", 0.6667, 0.1667, 0.3629], ["N", 0.8333, 0.5, 0.3629], ["N", 0.0, 0.8333, 0.3629], ["N", 1.0, 0.3333, 0.3629], ["H", 0.3333, 1.0, 0.3411], ["H", 0.1667, 0.1667, 0.3411], ["H", 0.3333, 0.5, 0.3411], ["H", 0.5, 0.8333, 0.3411], ["H", 0.6667, 0.6667, 0.3411], ["H", 0.6667, 0.1667, 0.3411], ["H", 0.8333, 0.5, 0.3411], ["H", 0.0, 0.8333, 0.3411], ["H", 1.0, 0.3333, 0.3411], ["Ga", 0.002, 0.5006, 0.0102], ["Ga", 0.1675, 0.8352, 0.9991], ["Ga", 0.9932, 0.9915, 0.9982], ["Ga", 0.1621, 0.3334, 0.9977], ["Ga", 0.3339, 0.6678, 0.0003], ["Ga", 0.3241, 0.1618, 0.0004], ["Ga", 0.5015, 0.4903, 0.0004], ["Ga", 0.6618, 0.8213, 0.9992], ["Ga", 0.5022, 0.0006, 0.9983], ["Ga", 0.6737, 0.3301, 0.9981], ["Ga", 0.8397, 0.665, 0.0018], ["Ga", 0.8301, 0.1607, 0.0012], ["N", 0.1683, 0.6688, 0.0145], ["N", 0.3346, 0.9994, 0.013], ["N", 0.1574, 0.165, 0.0128], ["N", 0.3337, 0.4966, 0.012], ["N", 0.5009, 0.8328, 0.0132], ["N", 0.5017, 0.3247, 0.0129], ["N", 0.6669, 0.659, 0.0138], ["N", 0.8278, 0.9916, 0.0131], ["N", 0.6663, 0.1643, 0.0139], ["N", 0.8321, 0.4952, 0.0151], ["N", 0.0025, 0.8334, 0.0143], ["N", 0.9987, 0.3307, 0.0143], ["Ga", 0.1696, 0.6701, 0.0567], ["Ga", 0.3343, 0.0003, 0.0548], ["Ga", 0.165, 0.1661, 0.0547], ["Ga", 0.3333, 0.4992, 0.0547], ["Ga", 0.5012, 0.8345, 0.0549], ["Ga", 0.5004, 0.3318, 0.0549], ["Ga", 0.6663, 0.6661, 0.0554], ["Ga", 0.8328, 0.998, 0.0549], ["Ga", 0.6659, 0.1663, 0.0552], ["Ga", 0.8303, 0.4989, 0.0569], ["Ga", 0.0011, 0.8344, 0.0555], ["Ga", 0.0002, 0.3303, 0.0566], ["N", 0.0, 0.5, 0.069], ["N", 0.1667, 0.8333, 0.069], ["N", 0.0, 0.0, 0.069], ["N", 0.1667, 0.3333, 0.069], ["N", 0.3333, 0.6667, 0.069], ["N", 0.3333, 0.1667, 0.069], ["N", 0.5, 0.5, 0.069], ["N", 0.6667, 0.8333, 0.069], ["N", 0.5, 0.0, 0.069], ["N", 0.6667, 0.3333, 0.069], ["N", 0.8333, 0.6667, 0.069], ["N", 0.8333, 0.1667, 0.069], ["Ga", 0.0, 0.5, 0.1107], ["Ga", 0.1667, 0.8333, 0.1107], ["Ga", 0.0, 0.0, 0.1107], ["Ga", 0.1667, 0.3333, 0.1107], ["Ga", 0.3333, 0.6667, 0.1107], ["Ga", 0.3333, 0.1667, 0.1107], ["Ga", 0.5, 0.5, 0.1107], ["Ga", 0.6667, 0.8333, 0.1107], ["Ga", 0.5, 0.0, 0.1107], ["Ga", 0.6667, 0.3333, 0.1107], ["Ga", 0.8333, 0.6667, 0.1107], ["Ga", 0.8333, 0.1667, 0.1107], ["N", 0.1667, 0.6667, 0.1243], ["N", 0.3333, 1.0, 0.1243], ["N", 0.1667, 0.1667, 0.1243], ["N", 0.3333, 0.5, 0.1243], ["N", 0.5, 0.8333, 0.1243], ["N", 0.5, 0.3333, 0.1243], ["N", 0.6667, 0.6667, 0.1243], ["N", 0.8333, 1.0, 0.1243], ["N", 0.6667, 0.1667, 0.1243], ["N", 0.8333, 0.5, 0.1243], ["N", 0.0, 0.8333, 0.1243], ["N", 1.0, 0.3333, 0.1243], ["Ga", 0.1667, 0.6667, 0.166], ["Ga", 0.3333, 1.0, 0.166], ["Ga", 0.1667, 0.1667, 0.166], ["Ga", 0.3333, 0.5, 0.166], ["Ga", 0.5, 0.8333, 0.166], ["Ga", 0.5, 0.3333, 0.166], ["Ga", 0.6667, 0.6667, 0.166], ["Ga", 0.8333, 1.0, 0.166], ["Ga", 0.6667, 0.1667, 0.166], ["Ga", 0.8333, 0.5, 0.166], ["Ga", 0.0, 0.8333, 0.166], ["Ga", 1.0, 0.3333, 0.166], ["N", 0.0, 0.5, 0.1797], ["N", 0.1667, 0.8333, 0.1797], ["N", 0.0, 0.0, 0.1797], ["N", 0.1667, 0.3333, 0.1797], ["N", 0.3333, 0.6667, 0.1797], ["N", 0.3333, 0.1667, 0.1797], ["N", 0.5, 0.5, 0.1797], ["N", 0.6667, 0.8333, 0.1797], ["N", 0.5, 0.0, 0.1797], ["N", 0.6667, 0.3333, 0.1797], ["N", 0.8333, 0.6667, 0.1797], ["N", 0.8333, 0.1667, 0.1797], ["Ga", 0.0, 0.5, 0.2214], ["Ga", 0.1667, 0.8333, 0.2214], ["Ga", 0.0, 0.0, 0.2214], ["Ga", 0.1667, 0.3333, 0.2214], ["Ga", 0.3333, 0.6667, 0.2214], ["Ga", 0.3333, 0.1667, 0.2214], ["Ga", 0.5, 0.5, 0.2214], ["Ga", 0.6667, 0.8333, 0.2214], ["Ga", 0.5, 0.0, 0.2214], ["Ga", 0.6667, 0.3333, 0.2214], ["Ga", 0.8333, 0.6667, 0.2214], ["Ga", 0.8333, 0.1667, 0.2214], ["N", 0.1667, 0.6667, 0.235], ["N", 0.3333, 1.0, 0.235], ["N", 0.1667, 0.1667, 0.235], ["N", 0.3333, 0.5, 0.235], ["N", 0.5, 0.8333, 0.235], ["N", 0.5, 0.3333, 0.235], ["N", 0.6667, 0.6667, 0.235], ["N", 0.8333, 1.0, 0.235], ["N", 0.6667, 0.1667, 0.235], ["N", 0.8333, 0.5, 0.235], ["N", 0.0, 0.8333, 0.235], ["N", 1.0, 0.3333, 0.235], ["H", 0.3333, 1.0, 0.2567], ["H", 0.1667, 0.1667, 0.2567], ["H", 0.3333, 0.5, 0.2567], ["H", 0.5, 0.8333, 0.2567], ["H", 0.6667, 0.6667, 0.2567], ["H", 0.6667, 0.1667, 0.2567], ["H", 0.8333, 0.5, 0.2567], ["H", 0.0, 0.8333, 0.2567], ["H", 1.0, 0.3333, 0.2567], ["O", 0.7245, 0.6268, 0.9081], ["O", 0.8103, 0.2683, 0.7804], ["O", 0.1536, 0.4041, 0.6354], ["O", 0.1119, 0.6646, 0.9098], ["O", 0.0716, 0.3822, 0.7549], ["O", 0.0839, 0.5847, 0.8081], ["O", 0.5129, 0.4734, 0.9605], ["O", 0.5374, 0.2756, 0.6869], ["Mg", 0.6169, 0.4426, 0.6582], ["Mg", 0.9145, 0.4139, 0.7512], ["O", 0.7004, 0.4713, 0.8126], ["La", 0.5261, 0.5422, 0.8001], ["Mg", 0.0037, 0.0565, 0.7231], ["O", 0.6199, 0.0379, 0.8276], ["O", 0.3143, 0.3796, 0.6985], ["La", 0.728, 0.0906, 0.7258], ["La", 0.9619, 0.9338, 0.8526], ["O", 0.6032, 0.8264, 0.7104], ["La", 0.7024, 0.9855, 0.9343], ["O", 0.2257, 0.1159, 0.8414], ["O", 0.6456, 0.7829, 0.9599], ["La", 0.0861, 0.6018, 0.8628], ["O", 0.2933, 0.8197, 0.848], ["O", 0.4628, 0.7032, 0.9012], ["La", 0.0437, 0.3434, 0.8038], ["La", 0.1715, 0.626, 0.6602], ["O", 0.9482, 0.1328, 0.6903], ["La", 0.2774, 0.5067, 0.7345], ["O", 0.4998, 0.5268, 0.7492], ["La", 0.7706, 0.1813, 0.8682], ["La", 0.1327, 0.8271, 0.7304], ["O", 0.5508, 0.9642, 0.7586], ["La", 0.7148, 0.4921, 0.8648], ["O", 0.9574, 0.0895, 0.8141], ["O", 0.1537, 0.8129, 0.639], ["La", 0.3626, 0.5258, 0.9364], ["O", 0.5801, 0.014, 0.8919], ["La", 0.3057, 0.7868, 0.7937], ["La", 0.917, 0.3733, 0.9358], ["O", 0.2988, 0.1726, 0.9619], ["La", 0.4346, 0.2986, 0.7274], ["O", 0.4872, 0.4873, 0.6381], ["O", 0.3227, 0.6552, 0.6944], ["La", 0.9179, 0.6638, 0.797], ["O", 0.8176, 0.3457, 0.7147], ["La", 0.506, 0.8229, 0.8557], ["La", 0.2857, 0.3496, 0.858], ["La", 0.5157, 0.6718, 0.6685], ["O", 0.7317, 0.8606, 0.8634], ["O", 0.8403, 0.1704, 0.9624], ["La", 0.1726, 0.2386, 0.6628], ["O", 0.7996, 0.5988, 0.635], ["O", 0.9567, 0.8653, 0.7111], ["O", 0.1718, 0.8394, 0.9604], ["O", 0.2673, 0.714, 0.7482], ["O", 0.4852, 0.7358, 0.8073], ["O", 0.1442, 0.876, 0.7817], ["La", 0.1986, 0.1215, 0.7889], ["O", 0.7499, 0.7437, 0.7861], ["O", 0.0272, 0.9737, 0.897], ["O", 0.3417, 0.9381, 0.7045], ["O", 0.1935, 0.1246, 0.7378], ["Mg", 0.6197, 0.6852, 0.886], ["La", 0.4375, 0.0658, 0.6644], ["O", 0.5887, 0.2522, 0.8553], ["La", 0.612, 0.2299, 0.8021], ["O", 0.3357, 0.0439, 0.9099], ["O", 0.707, 0.5894, 0.692], ["O", 0.2725, 0.3653, 0.8047], ["Mg", 0.6854, 0.6341, 0.9485], ["La", 0.7261, 0.74, 0.7343], ["Mg", 0.8209, 0.023, 0.6573], ["O", 0.8945, 0.1836, 0.9083], ["O", 0.9325, 0.6964, 0.849], ["La", 0.936, 0.7859, 0.6632], ["La", 0.3358, 0.8412, 0.9296], ["O", 0.706, 0.3365, 0.9586], ["Mg", 0.429, 0.8342, 0.7231], ["O", 0.1092, 0.4014, 0.8542], ["O", 0.3773, 0.7195, 0.6353], ["Mg", 0.836, 0.5337, 0.7105], ["La", 0.9938, 0.7873, 0.9284], ["O", 0.8429, 0.9937, 0.7489], ["O", 0.523, 0.5415, 0.8544], ["O", 0.6937, 0.84, 0.6388], ["La", 0.3736, 0.0531, 0.8645], ["O", 0.8511, 0.6487, 0.9635], ["O", 0.9743, 0.9685, 0.9591], ["La", 0.7236, 0.9499, 0.7934], ["O", 0.4351, 0.232, 0.7774], ["O", 0.9911, 0.0066, 0.6394], ["La", 0.4843, 0.2469, 0.9358], ["O", 0.9059, 0.5939, 0.7491], ["O", 0.6455, 0.2987, 0.6355], ["La", 0.107, 0.154, 0.9309], ["O", 0.3205, 0.6744, 0.9617], ["O", 0.1424, 0.3574, 0.9581], ["O", 0.8538, 0.4072, 0.887], ["O", 0.0109, 0.6458, 0.6892], ["O", 0.5186, 0.011, 0.9587], ["O", 0.3115, 0.1544, 0.6388], ["La", 0.8104, 0.299, 0.6657], ["O", 0.6587, 0.0777, 0.676], ["O", 0.8595, 0.1811, 0.6332], ["O", 0.3262, 0.327, 0.9064]]}, "structure_after_r2scan": {"lattice_angstrom": [[9.567, 5.524, 0.0], [-9.567, 5.524, 0.0], [0.0, 0.0, 46.93]], "sites_fractional": [["Ga", 0.0008, 0.5018, 0.5892], ["Ga", 0.1653, 0.8366, 0.6003], ["Ga", 0.0012, 0.0079, 0.6007], ["Ga", 0.1646, 0.3508, 0.5988], ["Ga", 0.3448, 0.6739, 0.5985], ["Ga", 0.3324, 0.1739, 0.6007], ["Ga", 0.4998, 0.5012, 0.6002], ["Ga", 0.6758, 0.8375, 0.6009], ["Ga", 0.5006, 0.9996, 0.5895], ["Ga", 0.664, 0.3316, 0.5981], ["Ga", 0.8285, 0.6596, 0.5986], ["Ga", 0.835, 0.1664, 0.5954], ["N", 0.1713, 0.671, 0.585], ["N", 0.3324, 0.0029, 0.5852], ["N", 0.1668, 0.1776, 0.5861], ["N", 0.3372, 0.506, 0.5843], ["N", 0.5097, 0.8376, 0.5833], ["N", 0.4995, 0.3349, 0.5846], ["N", 0.6663, 0.6678, 0.5851], ["N", 0.8356, 0.0001, 0.5837], ["N", 0.6671, 0.1678, 0.583], ["N", 0.8312, 0.4967, 0.5828], ["N", 0.9983, 0.8351, 0.586], ["N", 0.9985, 0.3352, 0.5815], ["Ga", 0.1698, 0.6697, 0.5423], ["Ga", 0.3309, 0.001, 0.5425], ["Ga", 0.1661, 0.1681, 0.5441], ["Ga", 0.3344, 0.5001, 0.5431], ["Ga", 0.5024, 0.832, 0.5418], ["Ga", 0.4991, 0.3339, 0.5434], ["Ga", 0.6659, 0.6667, 0.5436], ["Ga", 0.8335, 0.9982, 0.5429], ["Ga", 0.6685, 0.1688, 0.5414], ["Ga", 0.831, 0.4999, 0.5414], ["Ga", 0.9989, 0.834, 0.544], ["Ga", 0.0007, 0.332, 0.5408], ["N", 0.0, 0.5, 0.5289], ["N", 0.1667, 0.8333, 0.5289], ["N", 0.0, 0.0, 0.5289], ["N", 0.1667, 0.3333, 0.5289], ["N", 0.3333, 0.6667, 0.5289], ["N", 0.3333, 0.1667, 0.5289], ["N", 0.5, 0.5, 0.5289], ["N", 0.6667, 0.8333, 0.5289], ["N", 0.5, 0.0, 0.5289], ["N", 0.6667, 0.3333, 0.5289], ["N", 0.8333, 0.6667, 0.5289], ["N", 0.8333, 0.1667, 0.5289], ["Ga", 0.0, 0.5, 0.4872], ["Ga", 0.1667, 0.8333, 0.4872], ["Ga", 0.0, 0.0, 0.4872], ["Ga", 0.1667, 0.3333, 0.4872], ["Ga", 0.3333, 0.6667, 0.4872], ["Ga", 0.3333, 0.1667, 0.4872], ["Ga", 0.5, 0.5, 0.4872], ["Ga", 0.6667, 0.8333, 0.4872], ["Ga", 0.5, 0.0, 0.4872], ["Ga", 0.6667, 0.3333, 0.4872], ["Ga", 0.8333, 0.6667, 0.4872], ["Ga", 0.8333, 0.1667, 0.4872], ["N", 0.1667, 0.6667, 0.4735], ["N", 0.3333, 1.0, 0.4735], ["N", 0.1667, 0.1667, 0.4735], ["N", 0.3333, 0.5, 0.4735], ["N", 0.5, 0.8333, 0.4735], ["N", 0.5, 0.3333, 0.4735], ["N", 0.6667, 0.6667, 0.4735], ["N", 0.8333, 1.0, 0.4735], ["N", 0.6667, 0.1667, 0.4735], ["N", 0.8333, 0.5, 0.4735], ["N", 0.0, 0.8333, 0.4735], ["N", 1.0, 0.3333, 0.4735], ["Ga", 0.1667, 0.6667, 0.4318], ["Ga", 0.3333, 1.0, 0.4318], ["Ga", 0.1667, 0.1667, 0.4318], ["Ga", 0.3333, 0.5, 0.4318], ["Ga", 0.5, 0.8333, 0.4318], ["Ga", 0.5, 0.3333, 0.4318], ["Ga", 0.6667, 0.6667, 0.4318], ["Ga", 0.8333, 1.0, 0.4318], ["Ga", 0.6667, 0.1667, 0.4318], ["Ga", 0.8333, 0.5, 0.4318], ["Ga", 0.0, 0.8333, 0.4318], ["Ga", 1.0, 0.3333, 0.4318], ["N", 0.0, 0.5, 0.4182], ["N", 0.1667, 0.8333, 0.4182], ["N", 0.0, 0.0, 0.4182], ["N", 0.1667, 0.3333, 0.4182], ["N", 0.3333, 0.6667, 0.4182], ["N", 0.3333, 0.1667, 0.4182], ["N", 0.5, 0.5, 0.4182], ["N", 0.6667, 0.8333, 0.4182], ["N", 0.5, 0.0, 0.4182], ["N", 0.6667, 0.3333, 0.4182], ["N", 0.8333, 0.6667, 0.4182], ["N", 0.8333, 0.1667, 0.4182], ["Ga", 0.0, 0.5, 0.3765], ["Ga", 0.1667, 0.8333, 0.3765], ["Ga", 0.0, 0.0, 0.3765], ["Ga", 0.1667, 0.3333, 0.3765], ["Ga", 0.3333, 0.6667, 0.3765], ["Ga", 0.3333, 0.1667, 0.3765], ["Ga", 0.5, 0.5, 0.3765], ["Ga", 0.6667, 0.8333, 0.3765], ["Ga", 0.5, 0.0, 0.3765], ["Ga", 0.6667, 0.3333, 0.3765], ["Ga", 0.8333, 0.6667, 0.3765], ["Ga", 0.8333, 0.1667, 0.3765], ["N", 0.1667, 0.6667, 0.3629], ["N", 0.3333, 1.0, 0.3629], ["N", 0.1667, 0.1667, 0.3629], ["N", 0.3333, 0.5, 0.3629], ["N", 0.5, 0.8333, 0.3629], ["N", 0.5, 0.3333, 0.3629], ["N", 0.6667, 0.6667, 0.3629], ["N", 0.8333, 1.0, 0.3629], ["N", 0.6667, 0.1667, 0.3629], ["N", 0.8333, 0.5, 0.3629], ["N", 0.0, 0.8333, 0.3629], ["N", 1.0, 0.3333, 0.3629], ["H", 0.3333, 1.0, 0.3411], ["H", 0.1667, 0.1667, 0.3411], ["H", 0.3333, 0.5, 0.3411], ["H", 0.5, 0.8333, 0.3411], ["H", 0.6667, 0.6667, 0.3411], ["H", 0.6667, 0.1667, 0.3411], ["H", 0.8333, 0.5, 0.3411], ["H", 0.0, 0.8333, 0.3411], ["H", 1.0, 0.3333, 0.3411], ["Ga", 0.0013, 0.5004, 0.0092], ["Ga", 0.1676, 0.8357, 0.9991], ["Ga", 0.9941, 0.9927, 0.9987], ["Ga", 0.1621, 0.3345, 0.9984], ["Ga", 0.3343, 0.6692, 0.0006], ["Ga", 0.3247, 0.163, 0.0001], ["Ga", 0.4999, 0.4914, 0.0008], ["Ga", 0.6632, 0.8241, 0.9987], ["Ga", 0.5021, 0.9996, 0.9978], ["Ga", 0.6706, 0.3296, 0.9974], ["Ga", 0.8388, 0.6654, 0.0019], ["Ga", 0.8303, 0.162, 0.9997], ["N", 0.1674, 0.6688, 0.0146], ["N", 0.3352, 0.0003, 0.013], ["N", 0.1584, 0.1659, 0.0132], ["N", 0.3331, 0.498, 0.0128], ["N", 0.5019, 0.8337, 0.0135], ["N", 0.501, 0.3258, 0.0132], ["N", 0.6668, 0.6607, 0.0139], ["N", 0.8286, 0.9938, 0.0131], ["N", 0.6663, 0.1648, 0.0134], ["N", 0.8312, 0.4947, 0.0148], ["N", 0.0025, 0.8335, 0.0145], ["N", 0.9975, 0.3307, 0.0145], ["Ga", 0.1691, 0.6698, 0.0563], ["Ga", 0.3346, 0.0006, 0.0545], ["Ga", 0.1651, 0.1662, 0.0546], ["Ga", 0.3333, 0.4994, 0.0547], ["Ga", 0.5015, 0.8348, 0.0547], ["Ga", 0.5004, 0.3318, 0.0547], ["Ga", 0.6663, 0.6666, 0.0552], ["Ga", 0.8326, 0.9985, 0.0545], ["Ga", 0.666, 0.1662, 0.0545], ["Ga", 0.8302, 0.4987, 0.0564], ["Ga", 0.001, 0.8344, 0.0554], ["Ga", 0.9997, 0.3303, 0.0562], ["N", 0.0, 0.5, 0.069], ["N", 0.1667, 0.8333, 0.069], ["N", 0.0, 0.0, 0.069], ["N", 0.1667, 0.3333, 0.069], ["N", 0.3333, 0.6667, 0.069], ["N", 0.3333, 0.1667, 0.069], ["N", 0.5, 0.5, 0.069], ["N", 0.6667, 0.8333, 0.069], ["N", 0.5, 0.0, 0.069], ["N", 0.6667, 0.3333, 0.069], ["N", 0.8333, 0.6667, 0.069], ["N", 0.8333, 0.1667, 0.069], ["Ga", 0.0, 0.5, 0.1107], ["Ga", 0.1667, 0.8333, 0.1107], ["Ga", 0.0, 0.0, 0.1107], ["Ga", 0.1667, 0.3333, 0.1107], ["Ga", 0.3333, 0.6667, 0.1107], ["Ga", 0.3333, 0.1667, 0.1107], ["Ga", 0.5, 0.5, 0.1107], ["Ga", 0.6667, 0.8333, 0.1107], ["Ga", 0.5, 0.0, 0.1107], ["Ga", 0.6667, 0.3333, 0.1107], ["Ga", 0.8333, 0.6667, 0.1107], ["Ga", 0.8333, 0.1667, 0.1107], ["N", 0.1667, 0.6667, 0.1243], ["N", 0.3333, 1.0, 0.1243], ["N", 0.1667, 0.1667, 0.1243], ["N", 0.3333, 0.5, 0.1243], ["N", 0.5, 0.8333, 0.1243], ["N", 0.5, 0.3333, 0.1243], ["N", 0.6667, 0.6667, 0.1243], ["N", 0.8333, 1.0, 0.1243], ["N", 0.6667, 0.1667, 0.1243], ["N", 0.8333, 0.5, 0.1243], ["N", 0.0, 0.8333, 0.1243], ["N", 1.0, 0.3333, 0.1243], ["Ga", 0.1667, 0.6667, 0.166], ["Ga", 0.3333, 1.0, 0.166], ["Ga", 0.1667, 0.1667, 0.166], ["Ga", 0.3333, 0.5, 0.166], ["Ga", 0.5, 0.8333, 0.166], ["Ga", 0.5, 0.3333, 0.166], ["Ga", 0.6667, 0.6667, 0.166], ["Ga", 0.8333, 1.0, 0.166], ["Ga", 0.6667, 0.1667, 0.166], ["Ga", 0.8333, 0.5, 0.166], ["Ga", 0.0, 0.8333, 0.166], ["Ga", 1.0, 0.3333, 0.166], ["N", 0.0, 0.5, 0.1797], ["N", 0.1667, 0.8333, 0.1797], ["N", 0.0, 0.0, 0.1797], ["N", 0.1667, 0.3333, 0.1797], ["N", 0.3333, 0.6667, 0.1797], ["N", 0.3333, 0.1667, 0.1797], ["N", 0.5, 0.5, 0.1797], ["N", 0.6667, 0.8333, 0.1797], ["N", 0.5, 0.0, 0.1797], ["N", 0.6667, 0.3333, 0.1797], ["N", 0.8333, 0.6667, 0.1797], ["N", 0.8333, 0.1667, 0.1797], ["Ga", 0.0, 0.5, 0.2214], ["Ga", 0.1667, 0.8333, 0.2214], ["Ga", 0.0, 0.0, 0.2214], ["Ga", 0.1667, 0.3333, 0.2214], ["Ga", 0.3333, 0.6667, 0.2214], ["Ga", 0.3333, 0.1667, 0.2214], ["Ga", 0.5, 0.5, 0.2214], ["Ga", 0.6667, 0.8333, 0.2214], ["Ga", 0.5, 0.0, 0.2214], ["Ga", 0.6667, 0.3333, 0.2214], ["Ga", 0.8333, 0.6667, 0.2214], ["Ga", 0.8333, 0.1667, 0.2214], ["N", 0.1667, 0.6667, 0.235], ["N", 0.3333, 1.0, 0.235], ["N", 0.1667, 0.1667, 0.235], ["N", 0.3333, 0.5, 0.235], ["N", 0.5, 0.8333, 0.235], ["N", 0.5, 0.3333, 0.235], ["N", 0.6667, 0.6667, 0.235], ["N", 0.8333, 1.0, 0.235], ["N", 0.6667, 0.1667, 0.235], ["N", 0.8333, 0.5, 0.235], ["N", 0.0, 0.8333, 0.235], ["N", 1.0, 0.3333, 0.235], ["H", 0.3333, 1.0, 0.2567], ["H", 0.1667, 0.1667, 0.2567], ["H", 0.3333, 0.5, 0.2567], ["H", 0.5, 0.8333, 0.2567], ["H", 0.6667, 0.6667, 0.2567], ["H", 0.6667, 0.1667, 0.2567], ["H", 0.8333, 0.5, 0.2567], ["H", 0.0, 0.8333, 0.2567], ["H", 1.0, 0.3333, 0.2567], ["O", 0.7065, 0.6101, 0.9088], ["O", 0.8198, 0.2953, 0.7785], ["O", 0.1479, 0.4093, 0.6356], ["O", 0.092, 0.6386, 0.9137], ["O", 0.0888, 0.4139, 0.7553], ["O", 0.0824, 0.597, 0.8091], ["O", 0.5063, 0.4765, 0.9614], ["O", 0.5459, 0.2973, 0.6878], ["Mg", 0.6297, 0.4585, 0.6588], ["Mg", 0.9331, 0.4477, 0.751], ["O", 0.7019, 0.4819, 0.8121], ["La", 0.5251, 0.5466, 0.7999], ["Mg", 0.015, 0.0729, 0.7232], ["O", 0.5648, 0.0207, 0.8253], ["O", 0.3197, 0.4027, 0.6989], ["La", 0.76, 0.1296, 0.7281], ["La", 0.9487, 0.9405, 0.8547], ["O", 0.6115, 0.8366, 0.7128], ["La", 0.7, 0.9861, 0.9318], ["O", 0.2091, 0.1148, 0.8408], ["O", 0.6525, 0.7896, 0.9597], ["La", 0.077, 0.6035, 0.8644], ["O", 0.2859, 0.8135, 0.8536], ["O", 0.4543, 0.7052, 0.9028], ["La", 0.0444, 0.36, 0.8042], ["La", 0.1789, 0.6426, 0.6608], ["O", 0.9648, 0.1537, 0.6905], ["La", 0.2955, 0.5419, 0.7355], ["O", 0.5081, 0.5417, 0.7494], ["La", 0.7726, 0.1766, 0.8652], ["La", 0.1492, 0.856, 0.7311], ["O", 0.5756, 0.0039, 0.7586], ["La", 0.7083, 0.4933, 0.8639], ["O", 0.8943, 0.1127, 0.8261], ["O", 0.1608, 0.8251, 0.6389], ["La", 0.3541, 0.5248, 0.9367], ["O", 0.579, 0.0154, 0.8908], ["La", 0.3061, 0.8017, 0.7965], ["La", 0.908, 0.3809, 0.9327], ["O", 0.2981, 0.1742, 0.9619], ["La", 0.4379, 0.3156, 0.7273], ["O", 0.4943, 0.4973, 0.6389], ["O", 0.3329, 0.6845, 0.6948], ["La", 0.9185, 0.6776, 0.7981], ["O", 0.8433, 0.3763, 0.7135], ["La", 0.4993, 0.8162, 0.8561], ["La", 0.2786, 0.3514, 0.858], ["La", 0.5221, 0.6822, 0.6706], ["O", 0.7237, 0.8638, 0.8696], ["O", 0.843, 0.1709, 0.9611], ["La", 0.185, 0.2542, 0.6633], ["O", 0.8135, 0.6071, 0.6358], ["O", 0.9633, 0.8836, 0.7105], ["O", 0.1715, 0.8397, 0.9607], ["O", 0.2875, 0.7496, 0.7498], ["O", 0.4793, 0.7366, 0.8063], ["O", 0.1517, 0.8933, 0.7833], ["La", 0.2078, 0.1354, 0.7884], ["O", 0.753, 0.7605, 0.7884], ["O", 0.0167, 0.9703, 0.8987], ["O", 0.3618, 0.9729, 0.7062], ["O", 0.2026, 0.1287, 0.7373], ["Mg", 0.6087, 0.6801, 0.8879], ["La", 0.4593, 0.0899, 0.6657], ["O", 0.5843, 0.2567, 0.8532], ["La", 0.615, 0.2384, 0.8002], ["O", 0.3345, 0.0421, 0.9085], ["O", 0.7165, 0.6097, 0.6919], ["O", 0.2653, 0.3668, 0.8054], ["Mg", 0.6807, 0.6321, 0.9488], ["La", 0.7406, 0.7585, 0.7358], ["Mg", 0.8282, 0.0345, 0.6587], ["O", 0.8945, 0.1863, 0.9062], ["O", 0.9267, 0.7059, 0.8504], ["La", 0.9455, 0.8021, 0.6634], ["La", 0.3331, 0.8403, 0.9287], ["O", 0.6949, 0.3346, 0.9581], ["Mg", 0.4509, 0.8707, 0.7246], ["O", 0.1146, 0.4171, 0.8541], ["O", 0.3838, 0.7231, 0.6356], ["Mg", 0.8489, 0.558, 0.71], ["La", 0.9928, 0.7881, 0.9293], ["O", 0.8665, 0.0224, 0.7521], ["O", 0.5149, 0.5467, 0.8548], ["O", 0.7001, 0.8491, 0.6399], ["La", 0.3736, 0.0546, 0.8624], ["O", 0.8476, 0.648, 0.9637], ["O", 0.9777, 0.9681, 0.96], ["La", 0.7101, 0.9573, 0.7937], ["O", 0.4391, 0.2531, 0.778], ["O", 0.9985, 0.0192, 0.6397], ["La", 0.4745, 0.2511, 0.9335], ["O", 0.9103, 0.6189, 0.7492], ["O", 0.6573, 0.3106, 0.6364], ["La", 0.0923, 0.1557, 0.9313], ["O", 0.3231, 0.6791, 0.9624], ["O", 0.1421, 0.3601, 0.9596], ["O", 0.8468, 0.4047, 0.8853], ["O", 0.0279, 0.6731, 0.6904], ["O", 0.5166, 0.0019, 0.9585], ["O", 0.3199, 0.165, 0.6392], ["La", 0.8356, 0.3194, 0.665], ["O", 0.6805, 0.1037, 0.679], ["O", 0.856, 0.1814, 0.6329], ["O", 0.3137, 0.3251, 0.9071]]}, "definitions": "The barrier for holes is the channel's valence edge less the insulator's, and that for electrons is the insulator's conduction edge less the channel's. By our own rule, the glass's valence edge passes over one filled level for every 20 anions, which in oxides usually puts it 0.2 to 0.7 eV under the highest, and with nitrogen can put it further. Its conduction edge passes over up to as many empty levels that are spread over fewer than ten atoms.", "run_times": ["r²SCAN and HSE06 on the channel's crystal (4 atoms): 11 s on 16 vCPUs (Intel Xeon).", "melt, quench and vibrations of the glass with PET-MAD, 6 runs (96 atoms): 672 to 782 s each on 4 vCPUs (Intel Xeon).", "r²SCAN relaxation of the glass in the DFT code, 6 runs (96 atoms): 94 to 1,003 s each on 16 vCPUs (AMD EPYC).", "levels of the glass in the DFT code, once with HSE06 and twice with dielectric-dependent PBE0, 6 runs (96 atoms): 298 to 543 s each on 16 vCPUs (AMD EPYC, Intel Xeon).", "melt and quench of the insulator on the channel with PET-MAD, 10 runs (273 atoms): 1,064 to 3,438 s each on 16 vCPUs (AMD EPYC).", "r²SCAN relaxation of the stack in the DFT code, 10 runs (363 atoms): 436 to 802 s each on 16 vCPUs (AMD EPYC, Intel Xeon)."]}